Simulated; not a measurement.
{"formula": "C10H12CoN2O8S2", "space_group": "C2/c", "property": "magnetic ground state among collinear orders", "method": {"name": "r²SCAN+rVV10", "program": "dft", "known_error": "On insulators without a U in our tests, it told rightly whether a magnet has a net moment or is an antiferromagnet in 124 of 135, missed measured ordered moments by 0.4 μB on average, and gave an order to 9 of 22 that really have none. Its competing phases and elements may have used any of our builds. Put on one zero, their energies agreed within 0.13 meV per atom in nine of ten, but about one magnetic run in fifty ended in another state."}, "notes": ["The moments are spins alone, and a site's is that within a sphere whose radius is about 0.4 of its atom's shortest bond.", "Without a U, the gap in r²SCAN+rVV10 of a compound with moments on an open d shell can be several times too narrow."], "caution": "Some of these results are doubtful; see the notes after them.", "values": {"magnetic_order": "ferromagnetic", "kind_of_order_is_decided_in_this_method": false, "net_moment_μB_per_formula_unit": 3.0, "magnetisation_T": 0.099, "site_moments_μB": {"Co": 2.58}}, "structure": {"cell": {"a": 13.412, "b": 7.043, "c": 15.762, "beta": 107.84}, "sites": [["N", "8f", 0.0583, 0.1632, 0.3913], ["H", "8f", 0.038, 0.3548, 0.0731], ["H", "8f", 0.0459, 0.3128, 0.5903], ["H", "8f", 0.1054, 0.4765, 0.7757], ["H", "8f", 0.1512, 0.402, 0.2093], ["H", "8f", 0.2012, 0.0984, 0.6428], ["H", "8f", 0.2593, 0.0807, 0.0296], ["Co", "4e", 0, 0.1931, 0.25], ["C", "8f", 0.0278, 0.2599, 0.4524], ["C", "8f", 0.0758, 0.2376, 0.5433], ["C", "8f", 0.1376, 0.0413, 0.421], ["C", "8f", 0.1614, 0.1167, 0.5725], ["C", "8f", 0.1934, 0.0156, 0.5099], ["O", "8f", 0.099, 0.4061, 0.2411], ["O", "8f", 0.1165, 0.0084, 0.7535], ["O", "8f", 0.1119, 0.2864, 0.8456], ["O", "8f", 0.2231, 0.3762, 0.1381], ["S", "8f", 0.1635, 0.1072, 0.8388]], "relaxed_in": "r²SCAN+rVV10", "starting_structure": "a measured one from the Crystallography Open Database"}, "ground_state": {"method": "r²SCAN+rVV10", "program": "dft", "energy_above_hull_meV_per_atom": 225}, "notes_on_the_results": {"notes": ["Its volume ends 5% smaller than in the measured structure from which it began. The calculation leaves out thermal and zero-point expansion.", "The magnetic order is undecided, since the lowest states are too close to rank with confidence. One of them has opposed spins and no net moment, and the values are for another. The spins lie 7.0 Å or more apart and hardly couple, so they would be paramagnetic at all but the lowest temperatures.", "This is the lowest state found from ten collinear starts. With the full k-points, and relaxed only where that promised a gain, the best other state, in which the share of Co–Co pairs that are opposed is none at 7.04 Å, none at 7.57 Å and all at 8.34 Å, lies within 0.1 meV per Co of it."]}}